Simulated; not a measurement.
{"property": "migration barrier of a dopant or an impurity", "host": "HfZrO4", "host_structure": "ordered ferroelectric", "guest": "W", "defect": "interstitial W", "charge": 2, "unpaired_electrons": 0, "choice_of_charge": "A rough first look in r²SCAN tried the charges +6, +5, +4, +3 and +2. This one was taken as the lowest of those over part of the gap. It needn't be the stable one at a given Fermi level.", "definition": "The highest point of the lowest path that was found on which the guest can travel without end in at least one direction, counted from the defect's lowest form (a form is a relaxed local minimum), at a fixed charge and spin. As for diffusion in equilibrium, the path needn't pass through that form, though a guest that starts there has to get out of it first. The guest may take a host atom's site while that atom stays beside it (within 3.3 Å for the lowest form, unless the path has a lower one, and about 4.7 Å on the way, or 0.3 Å more in the larger cell). It leaves out the energy to form the defect, and any trapping at others.", "method": "Plane-wave PAW DFT in our DFT code, on the host's r²SCAN lattice, with the supercell fixed and all atoms free. Forms were relaxed from many starts and joined by climbing-image elastic bands, in r²SCAN at 420 eV, in 96 sites with one mean-value k-point. The search then went on from its low forms and hops in 240 sites with the Γ point. In all it took 247 relaxations and 220 bands in r²SCAN. r²SCAN's barrier is from single points on the deciding structures, at 520 eV with one mean-value k-point. HSE06's adds to each of those the change from r²SCAN to HSE06 in the 96-site cell, where both relaxed the forms and the bands. HSE06 had no search of its own. The barrier has no spin polarisation. Single points at 420 eV, with the searches' k-points, then tested the lowest form and the highest saddle against r²SCAN's triplet and, if that lay under 2.5 eV above, against a start with opposite spins. Warnings about magnetism can come from those. A charged cell has a uniform background, and no correction, which would nearly cancel in a barrier. There is no zero-point, thermal, spin–orbit or added dispersion term.", "known_errors": "Against measured barriers of interstitials, r²SCAN missed 13 in covalent semiconductors, mostly silicon, by 0.11 eV on average (at worst 0.75 too low); 5 of H, Li and He in TiO₂, SnO₂ and In₂O₃ by 0.42 eV on average (at worst 1.15 too low); and 10 loosely measured ones, most in nitrides, by 0.43 eV on average (at worst 1.15 too low). HSE06 did about as well. None was of a halogen or in HfO₂, ZrO₂ or Al₂O₃, and a measured barrier can include trapping or be along a harder direction. The search can miss a lower form or path. A second one, with other random starts and twice the effort, moved 3 of 97 barriers by over 0.1 eV. VASP, on the same structures, came within 0.02 eV of 18 r²SCAN barriers of closed-shell defects in hosts with a gap, on average, and 0.11 at worst.", "migration_barrier_eV": {"r2SCAN": 2.84, "HSE06": 3.04}, "r2SCAN_barrier_is_for_travel": "along [0 0 1]", "directions": {"about": "These are r²SCAN's as relaxed, and those by extent count from form A. Directions and planes are in the conventional cell, and stand for their equivalents, which together may span more dimensions than one path does. All but the lowest had a lighter search, and so are upper bounds.", "r2SCAN_barriers_by_extent_of_travel_eV": {"along [0 0 1]": 2.84, "within the (0 1 0) plane": 3.23, "in all three dimensions": 3.94}}, "path": {"about": "Structures and energies here are r²SCAN's as relaxed, before the final single points, and energies count from form A. A letter stands for all of a form's copies by symmetry, and a hop may be taken either way. Up to five of the lowest forms are listed, with those on the path. Other atoms than those named may lie well off their sites.", "forms": {"A": {"r2SCAN_energy_eV": 0.0, "is": "W between the sites. Nearest to the guest are 7 O at 2.02 to 2.33 Å."}, "B": {"r2SCAN_energy_eV": 0.08, "is": "W between the sites. Nearest to the guest are 7 O at 2.02 to 2.42 Å."}, "C": {"r2SCAN_energy_eV": 0.92, "is": "W 1.0 Å from a site of Hf, with a displaced Hf atom 2.6 Å from it. Nearest to the guest are 5 O at 1.88 to 2.16 Å."}, "D": {"r2SCAN_energy_eV": 1.02, "is": "W between the sites, with a displaced Zr atom 2.6 Å from it. Nearest to the guest are 5 O at 1.88 to 2.14 Å."}, "E": {"r2SCAN_energy_eV": 1.2, "is": "W between the sites, with a displaced Hf atom 2.6 Å from it. Nearest to the guest are 4 O at 1.83 to 2.05 Å."}, "F": {"r2SCAN_energy_eV": 1.77, "is": "W between the sites. Nearest to the guest are 6 O at 1.94 to 2.18 Å."}, "G": {"r2SCAN_energy_eV": 2.58, "is": "W between the sites. Nearest to the guest are 5 O at 1.85 to 2.19 Å."}}, "hops": [{"hop": 1, "between": ["B", "G"], "largest_moves": "W by 1.6 Å", "r2SCAN_energies_along_it_eV": [0.08, 0.15, 0.77, 2.17, 2.73, 2.84, 2.58], "is_the_highest": true}, {"hop": 2, "between": ["G", "F"], "largest_moves": "W by 1.3 Å", "r2SCAN_energies_along_it_eV": [2.58, 2.78, 2.62, 2.48, 2.39, 2.04, 1.77]}, {"hop": 3, "between": ["B", "F"], "largest_moves": "W by 1.1 Å", "r2SCAN_energies_along_it_eV": [0.08, 0.15, 1.26, 1.85, 1.77]}], "a_sequence_of_hops_that_repeats": [1, 2, 3], "at_the_highest_saddle": "Nearest to the guest are 6 O at 1.96 to 2.41 Å and 1 Zr at 2.39 Å.", "r2SCAN_top_of_the_lowest_path_found_that_passes_through_A_as_relaxed_eV": 2.87}, "r2SCAN_as_relaxed_by_sites_in_the_supercell_eV": {"96": 2.92, "240": 2.84, "96, for the larger cell's form and saddle": 2.84}, "structures": {"about": "The cells are the host's r²SCAN ones. The atoms are those within 4.5 Å of the guest, in Å from it, as r²SCAN relaxed them. The saddle needn't lie beside the lowest form.", "space_group": "Pc (7)", "conventional_cell_ang": [[5.079, 0.0, 0.0], [0.0, 5.051, 0.0], [-0.016, 0.0, 5.266]], "supercell_ang": [[10.173, -10.103, -5.266], [-10.173, -10.103, 5.266], [-5.046, -10.103, -10.531]], "lowest_form": ["W 0.00 0.00 0.00", "O -1.09 1.24 -1.17", "O -1.32 -1.17 1.06", "O 1.45 1.44 0.46", "O 1.17 -1.19 1.33", "O 1.16 -1.40 -1.24", "O -0.91 1.40 1.48", "O -1.29 -1.27 -1.47", "Zr 2.67 -0.14 -0.34", "Hf -0.05 -2.71 0.05", "Hf -0.12 -0.18 2.76", "Hf -0.08 -0.05 -2.77", "Hf -0.19 2.80 -0.07", "Zr -2.80 -0.08 -0.38", "O 1.69 0.90 -2.13", "O 1.64 0.88 3.15", "O -3.48 1.59 0.52", "O 1.73 -3.56 0.55", "O 1.15 3.59 -1.41", "O -0.87 1.57 -3.65", "O -0.86 -3.58 1.74", "O 3.75 -1.20 1.04", "O -3.50 0.88 -2.13", "Zr 2.39 2.57 2.30", "Zr 2.47 -2.55 2.33", "O -1.40 -1.55 3.71", "O 1.13 3.92 1.23", "O -3.93 -1.12 1.22", "O -1.40 3.69 -1.65", "Zr -2.68 -2.52 2.29", "O 1.17 -1.14 -4.02", "O 3.74 -1.48 -1.63", "O -1.43 3.97 1.06", "O 1.14 -1.50 3.93", "Zr -2.71 2.55 2.27", "O -0.90 -4.18 -0.95", "O -3.93 -1.52 -1.42"], "highest_saddle": ["W 0.00 0.00 0.00", "O -1.72 0.55 0.76", "O 1.78 -0.31 -0.80", "O 0.99 0.45 1.74", "O -1.24 -0.37 -1.75", "O 0.44 -1.97 1.04", "Zr -1.06 -2.10 -0.43", "O 0.38 2.02 -1.25", "Hf 2.00 1.64 0.11", "Zr -0.88 1.59 2.45", "O 0.49 2.90 1.22", "O 0.51 -2.79 -1.60", "Zr -0.81 1.41 -2.90", "Hf 1.79 -1.32 -2.63", "O -2.11 2.40 -1.33", "Hf 1.74 -1.26 2.72", "O -2.22 -2.32 1.34", "O -1.56 -0.20 3.21", "O 1.06 0.40 -3.43", "Hf -3.43 1.46 0.07", "O -2.12 2.92 1.31", "O 3.78 0.59 0.57", "Zr -0.83 3.78 -0.24", "O 2.96 -2.22 1.28", "Hf 1.79 -3.62 0.03", "O -4.02 -0.27 -0.86", "O -2.37 -2.95 -1.70", "O 3.04 2.50 -1.39", "O 3.02 -2.67 -1.39", "O 3.79 -0.36 -2.23", "Zr 4.23 -1.20 -0.33", "Zr -0.85 -3.61 2.41", "O 3.07 2.91 1.34", "Hf -3.38 -1.20 2.70"]}, "warnings_in_any_run_including_those_set_aside": {"cutoff_below_recommended": "The cutoff of 420 eV is below the recommended 500 eV.", "changed_orbitals": "An atom's p, d or f electrons moved to other orbitals or atoms between two SCF runs.", "neb_electronic_states": "The barrier may be based on energies from two different electronic states.", "neb_end_point": "The first end point is at least 1.587 eV higher than another geometry on the same side of the energy maximum, so the barrier from this end point is underestimated.", "barrier_in_doubt": "The path is highest at an end point, so it has no barrier, to the accuracy of force_tolerance.", "lost_moment": "An atom or the cell lost its initial magnetic moment."}, "run_times": ["a first look at one charge, with several r²SCAN relaxations side by side, in our DFT code (97 atoms): 1,396 s on 16 vCPUs (AMD EPYC).", "a stretch of the search, which is many r²SCAN relaxations and elastic bands, in our DFT code, 12 runs (97 to 241 atoms): 301 to 7,796 s each on 16 vCPUs (AMD EPYC).", "r²SCAN single point, in our DFT code, 3 runs (97 atoms): 23 to 31 s each on 16 vCPUs (AMD EPYC).", "r²SCAN single point, at the higher cutoff and on the finer mesh, in our DFT code, 6 runs (241 atoms): 91 to 114 s each on 16 vCPUs (AMD EPYC).", "relaxations in r²SCAN and then in HSE06, in our DFT code, 2 runs (97 atoms): 134 to 139 s each on 16 vCPUs (AMD EPYC).", "elastic bands in r²SCAN and then in HSE06, with their ends' relaxations, in our DFT code, 4 runs (97 atoms): 1,168 to 1,405 s each on 16 vCPUs (AMD EPYC).", "HSE06 single point, in our DFT code (97 atoms): 98 s on 16 vCPUs (AMD EPYC).", "r²SCAN single points that test a closed shell against spin-polarised states, in our DFT code (241 atoms): 438 s on 16 vCPUs (AMD EPYC).", "r²SCAN and HSE06 single points that test a closed shell against spin-polarised states, in our DFT code, 2 runs (97 atoms): 504 to 573 s each on 16 vCPUs (AMD EPYC)."]}